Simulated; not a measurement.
{"formula": "CsPuWO6", "space_group": "Imma", "property": "relaxed structure and formation energy", "method": {"name": "r²SCAN", "program": "dft", "known_error": "On compounds of Pa to Cm in our tests, with or without rVV10, it missed over 50 measured formation enthalpies by 0.07 to 0.08 eV per atom and 147 volumes by 2.2% on average."}, "notes": ["A learned potential took the relaxation's first steps, and DFT finished it. No distortion of lower symmetry was looked for, except any that an order of spins or orbitals brings, so the crystal may be unstable against one.", "The values with spin–orbit coupling rest on a further run, with no atom moved and the spins started along c. All the others leave it out. With Pa to Cm we haven't tested the coupling's effect on the formation energy against measurement, and it can differ much between functionals and between programs.", "The hull is built from a list of measured and predicted phases of these elements, in the same method. Most of those were relaxed by a learned potential and then loosely by DFT, which in a few left the potential's cell as it was.", "In our tests the cohesive energies of 22 transition metals missed by 0.4 eV per atom on average, and a compound carries its elements' errors in proportion.", "In our tests the cohesive energies of Th to Cm missed by up to 1 eV per atom.", "The density takes Pu's mass number as 244.", "A label such as O1 counts that element's sites, in the structure's order.", "The formation energy is relative to bcc Cs, distorted δ-Pu (not its usual form, antiferromagnetic in r²SCAN, unlike the real metal), bcc W and O₂ molecules.", "Our list of phases has no other structure of this formula, so none was compared.", "A partly filled 5f shell has several states in r²SCAN, and a calculation can end in one that is up to 0.1 eV per atom above the lowest, with another gap and another ranking of the magnetic orders.", "The moments on plutonium are the spins alone, without the orbital moment, which opposes the spin and is usually as large or larger. The real moments on plutonium, and their order, may be quite different, or they may vanish.", "Plutonium has no stable isotope, so this crystal is radioactive.", "Its gap is called direct or indirect in the zone of the magnetic cell, which is twice as large as the crystal's primitive cell and folds its bands. r²SCAN puts the filled 5f levels of plutonium too high and the empty ones too low, so the real gap may be much wider than r²SCAN's, as it was by 1.5 to 2 eV in our tests of three dioxides.", "With spin–orbit coupling a gap in r²SCAN is usually too narrow, so it needn't be nearer the real one than the gap without.", "r²SCAN can choose the wrong magnetic order, or give one to a crystal that really has none."], "caution": "Some of these results are doubtful; see the notes after them.", "structure": {"cell": {"a": 7.426, "b": 7.707, "c": 10.764}, "sites": [["Cs", "4e", 0, 0.25, 0.6168], ["Pu", "4a", 0, 0, 0], ["W", "4c", 0.25, 0.25, 0.25], ["O", "4e", 0, 0.25, 0.296], ["O", "4e", 0, 0.25, 0.9235], ["O", "16j", 0.2044, 0.074, 0.1297]], "relaxed_in": "r²SCAN", "before_relaxation": {"source": "a calculated one from the Alexandria database", "space_group": "Imma", "cell": {"a": 7.527, "b": 7.782, "c": 10.911}, "sites": [["Cs", "4e", 0, 0.25, 0.6194], ["Pu", "4a", 0, 0, 0], ["W", "4c", 0.25, 0.25, 0.25], ["O", "4e", 0, 0.25, 0.2994], ["O", "4e", 0, 0.25, 0.9279], ["O", "16j", 0.2016, 0.0724, 0.1294]]}}, "values": {"formation_energy_eV_per_atom": -2.609, "energy_above_hull_meV_per_atom": 59, "cohesive_energy_eV_per_atom": 5.82, "band_gap_eV": 1.05, "gap_is_direct": true, "least_direct_gap_eV": 1.05, "density_g_per_cm3": 7.08, "volume_Å3_per_atom": 17.11, "magnetic_order": "antiferromagnetic", "kind_of_order_is_decided_in_this_method": true, "net_moment_μB_per_formula_unit": 0.0, "formation_energy_with_spin_orbit_eV_per_atom": -2.645, "band_gap_with_spin_orbit_eV": 0.92, "dimensions_of_bonding": 3, "is_polar": false, "nearest_neighbours_Å": {"W–O": 1.91, "Pu–O": 2.1, "Cs–O": 3.3}, "neighbours": {"Cs": "12 O at 3.30 to 3.74 Å [6 more O at 3.97 to 4.00 Å]", "Pu": "6 O (2 at 2.10 and 4 at 2.14 Å) [PuO₆ octahedron]", "W": "6 O (4 at 1.91 and 2 at 1.92 Å) [WO₆ octahedron]", "O1": "2 W at 1.92 Å (150° apart) and 1 Cs at 3.45 Å", "O2": "2 Pu at 2.10 Å (134° apart) and 3 Cs (1 at 3.30 and 2 at 3.74 Å)", "O3": "1 W at 1.91 Å, 1 Pu at 2.14 Å and 2 Cs at 3.33 and 3.70 Å"}, "shortest_distances_of_other_pairs_Å": {"W–W": 3.71, "Pu–W": 3.79, "Pu–Pu": 3.85}, "lowest_mixture_of_other_formulas": [{"formula": "Cs6W11O36", "space_group": "R-3c", "share_of_atoms": 0.491, "formation_energy_eV_per_atom": -2.405}, {"formula": "PuO2", "space_group": "Fm-3m", "share_of_atoms": 0.222, "formation_energy_eV_per_atom": -3.581, "structure_is_from": "the Materials Project"}, {"formula": "CsPuO4", "space_group": "P2_1/c", "share_of_atoms": 0.222, "formation_energy_eV_per_atom": -2.418, "structure_is_by_analogy": true}, {"formula": "Cs2WO4", "space_group": "Pnma", "share_of_atoms": 0.065, "formation_energy_eV_per_atom": -2.377, "structure_is_from": "the Materials Project"}], "energy_above_that_mixture_meV_per_atom": 59}, "notes_on_the_results": {"notes": ["Through its 6 O, Pu shares corners with 2 Pu (Pu–O–Pu 134°) and 4 W. Through its 6 O, W shares corners with 4 Pu and 2 W (W–O–W 150°). That count leaves out Cs.", "In its magnetic order, a distortion shifts atoms by up to 0.03 Å, which is averaged out in the structure that is given.", "Its band edges weren't searched for again with spin–orbit coupling, so its gap with that may be too wide."]}, "run_times": {"relaxation_and_ground_state": ["The learned potential PET-OMat, first guess at the structure, which DFT may not use (18 atoms): 11 s on 4 vCPUs (AMD EPYC).", "r²SCAN single point, 5 runs (18 atoms): from 22 s (48 k-points, light settings) to 69 s (4×4×4 k-mesh, spin-polarised, light settings) on 4 vCPUs (Intel Xeon), summing to 3.9 min.", "r²SCAN single point, 18 runs (spin-polarised): from 32 s (18 atoms, 3×3×3 k-mesh) to 4.9 min (36 atoms, 24 k-points, light settings) on 16 vCPUs, summing to 42 min.", "r²SCAN relaxation, 2 runs (spin-polarised): 74 s (18 atoms, 72 k-points, 6 steps) and 2.5 min (36 atoms, 18 k-points, 7 steps) on 16 vCPUs.", "r²SCAN single point with band energies, 3 runs (36 atoms, spin-polarised): from 80 s (15 k-points, bands at 8 k-points) to 3.2 min (64 k-points, bands at 50 k-points) on 16 vCPUs, summing to 6.0 min.", "r²SCAN+SOC single point with band energies (36 atoms, 15 k-points, bands at 8 k-points): 24 min on 16 vCPUs (Intel Xeon).", "Together these used 21 vCPU-hours."]}}